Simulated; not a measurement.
{"material": "amorphous In₃₅Zn₂₅Ge₂₁Sn₁₉ oxide", "nominal_atomic_percent": {"Ge": 8.16, "In": 13.59, "O": 61.17, "Sn": 7.38, "Zn": 9.71}, "how_its_cells_were_made": "The learned potential PET-MAD-S 1.6 cooled 6 melts of about 102 atoms (starting temperature 3400 to 3900 K) at 74 to 86 K/ps, with its pressure corrected to DFT's, to 45% of their starting temperature, and then to 300 K in a few ps. VASP, in r²SCAN+rVV10 without spin, then relaxed each glass's atoms and volume at 0 K. Springs kept the hot anions from pairing. So fast a quench leaves more disorder than a real glass has, and the composition may really crystallise or unmix.", "cell": "Number 2 of 6. One cell's values scatter about the glass's.", "atoms_in_the_cell": {"Ge": 8, "In": 14, "O": 63, "Sn": 8, "Zn": 10}, "structure": {"method": "A learned potential's quench, last relaxed in r²SCAN+rVV10 by our DFT code.", "cubic_cell_side_angstrom": 10.948, "positions_angstrom": {"Ge": [[9.87, 8.51, 3.82], [4.51, 0.03, 7.65], [7.75, 5.24, 2.76], [3.0, 9.48, 4.21], [5.22, 9.86, 0.59], [10.83, 0.98, 0.5], [0.1, 5.58, 7.93], [9.88, 6.01, 10.68]], "In": [[1.75, 3.23, 9.77], [9.95, 8.54, 8.84], [3.44, 3.83, 1.63], [3.29, 5.46, 6.97], [8.97, 6.02, 5.7], [10.36, 3.48, 2.13], [8.83, 10.56, 6.55], [6.31, 5.24, 10.78], [8.14, 10.93, 10.29], [0.42, 9.01, 0.85], [3.58, 2.56, 4.85], [5.04, 7.93, 8.68], [6.14, 2.9, 7.42], [6.76, 2.44, 2.38]], "O": [[4.74, 9.74, 4.64], [2.92, 4.82, 8.93], [4.43, 9.58, 10.0], [10.92, 4.06, 8.82], [7.1, 6.75, 6.23], [4.44, 6.28, 0.47], [3.21, 5.5, 2.88], [5.48, 3.59, 1.12], [5.19, 1.86, 3.78], [9.56, 6.65, 7.84], [7.26, 9.72, 5.38], [10.15, 7.73, 5.35], [8.52, 5.11, 10.1], [0.68, 4.64, 3.4], [5.46, 9.53, 7.36], [10.14, 10.25, 4.29], [6.67, 4.3, 3.76], [8.45, 8.79, 2.87], [10.82, 9.72, 7.16], [2.37, 4.03, 5.72], [7.25, 1.42, 6.25], [1.93, 4.85, 0.6], [9.82, 1.16, 9.95], [4.86, 4.05, 6.23], [1.42, 1.56, 5.27], [10.44, 5.56, 1.32], [9.83, 2.95, 4.32], [7.82, 4.15, 6.9], [4.72, 8.93, 1.95], [5.92, 3.65, 9.37], [7.01, 6.31, 1.55], [0.41, 6.36, 9.66], [3.02, 7.63, 8.99], [4.54, 1.04, 6.19], [3.34, 2.43, 10.86], [7.49, 0.79, 3.35], [1.98, 7.52, 0.93], [9.43, 7.74, 10.87], [4.48, 7.14, 6.68], [1.37, 6.5, 7.07], [4.75, 0.55, 1.0], [10.44, 1.33, 2.29], [7.11, 1.54, 0.26], [9.69, 10.38, 0.84], [8.95, 6.06, 3.66], [0.21, 7.97, 2.72], [5.65, 6.94, 4.01], [2.89, 7.82, 3.72], [1.4, 0.04, 0.62], [10.5, 4.73, 6.34], [5.41, 1.14, 8.7], [2.32, 10.62, 3.12], [2.84, 10.64, 7.99], [0.45, 2.69, 0.41], [8.32, 3.81, 1.83], [8.35, 9.84, 8.5], [6.91, 9.48, 0.3], [1.28, 1.8, 8.28], [6.47, 6.64, 9.24], [0.65, 9.22, 9.77], [9.99, 1.35, 6.77], [2.63, 2.45, 2.91], [1.98, 9.67, 5.65]], "Sn": [[5.3, 2.1, 10.54], [1.28, 6.18, 2.3], [4.39, 7.06, 2.45], [1.14, 0.36, 6.93], [5.84, 8.23, 5.59], [2.61, 6.29, 10.34], [0.58, 3.55, 5.1], [6.13, 0.43, 4.81]], "Zn": [[8.7, 2.69, 5.82], [2.88, 0.89, 1.65], [7.77, 5.62, 8.25], [5.99, 5.31, 5.27], [0.9, 8.19, 6.27], [0.66, 0.55, 3.71], [2.48, 9.48, 9.53], [10.27, 2.28, 8.47], [7.92, 8.04, 1.19], [8.95, 10.81, 2.66]]}}, "density": {"method": "The volume that VASP's r²SCAN+rVV10 gave after the learned potential's quench.", "known_error": "It was 4% from the measured density (root mean square) in 45 oxide glasses and dense films.", "g_per_cm3": 6.07}, "thermal_conductivity": {"method": "Calculated by the harmonic theory of Allen and Feldman, in r²SCAN+rVV10 without spin, by our plane-wave PAW DFT code. That relaxed the cell's atoms again at its volume, to 0.003 eV/Å, and found its force constants by perturbation theory, at 500 eV and Γ. They were interpolated to 4×4×4 wavevectors, with the long-ranged forces of the Born charges. A mode's diffusivity sums its couplings to the others by the heat flux, and we gave that sum's delta function a Gaussian's standard deviation of 0.99 meV, which is four spacings of the lower half of the modes. The modes have Bose–Einstein statistics, and the structure is frozen at every temperature. Anharmonicity, the long free paths of sound waves, any electrons' heat and a film's interfaces are left out.", "known_error": "It usually reads low, and it failed its check on films. For about 55 bulk oxide glasses at room temperature, it gave a median 0.8 of the measured value, and 0.65 to 1.1 for eight in ten. About a quarter of those were measured as diffusivities, which we multiplied by our own heat capacities. For 19 oxide and nitride films the median was 0.8 too, but that range was 0.5 to 1.6, and it predicted the changes between one laboratory's films no better than assuming none. In–Zn and In–Ga–Zn oxides read 0.45 to 0.75, and no oxide of Hf or Zr could be checked. Other temperatures are nearly unchecked, and the cold values can be much lower still, as Si₃N₄'s was at 100 K.", "at_300_k_w_per_m_k": 0.732, "along_x_y_and_z_at_300_k_w_per_m_k": [0.699, 0.765, 0.733], "by_temperature_w_per_m_k": {"100 K": 0.428, "150 K": 0.554, "200 K": 0.637, "250 K": 0.693, "300 K": 0.732, "400 K": 0.779, "500 K": 0.805, "600 K": 0.82}}, "dielectric_response": {"method": "Perturbation theory in r²SCAN+rVV10 by our DFT code, on a shifted 2×2×2 mesh, with the ions' part from the harmonic modes at Γ. One soft mode can dominate that part in a cell.", "known_error": "These weren't themselves checked against measurements. In 356 oxide cells both constants were a median 2% above those of a method in VASP, whose static constant erred by about 25% against measured oxides. That one was 1.6 to 1.8 times too high for five of nine films with much La or Zr, and only 0.4 to 0.6 of the four highest measured constants, those of Nb₂O₅, SrTa₂O₆, LaLuO₃ and a bismuth borate.", "electronic_dielectric_constant": 4.09, "static_dielectric_constant": 13.9, "mean_born_charges_e": {"Ge": 3.43, "In": 3.3, "O": -2.03, "Sn": 4.05, "Zn": 2.18}}, "run_times": ["r²SCAN+rVV10 relaxation, perturbation theory with a field and Allen–Feldman sums in our DFT code (103 atoms): 641 s on 16 vCPUs (AMD EPYC)."]}